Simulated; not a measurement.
{"formula": "La2WN4", "space_group": "Fddd", "property": "Seebeck coefficient against doping and temperature", "of": {"carriers": "electrons"}, "method": {"name": "Boltzmann equation at a constant relaxation time, on HSE06's bands with spin–orbit coupling, as our own script fitted them to its levels and r²SCAN's", "program": "The DFT code and BoltzTraP2 26.3.1", "known_error": "In our only tests with gaps over 1 eV in r²SCAN, on three oxides and TiCoSb, whose gaps reach 2.2 eV, it fell short of all 14 measured coefficients, typically by a third."}, "notes": ["BoltzTraP2 interpolated the bands from 153 k-points that symmetry leaves distinct, and misses further points near the edges by about 3 meV.", "Each mass is that of one parabolic band with as many electrons and the same conductivity or Seebeck coefficient.", "The values without an axis are for grains of all orientations side by side.", "While one sign of carrier conducts, the coefficient depends on how the relaxation time changes with energy, and not on its length. The second set of values has scattering in proportion to the density of states, which in doped crystals missed measurements by more, nearly always falling short, and sometimes had the wrong sign.", "The highest power factor is sought among the dopings of 10¹⁷ to 10²¹ per cm³ that give the coefficient the carriers' own sign, and leave the Fermi level within 0.5 eV of the gap.", "Doping only moves the Fermi level in the static crystal's bands, which is crude at 10²¹ per cm³. Phonon drag and polarons are left out, and whether the crystal can be so doped or so heated isn't calculated.", "The remaining notes are on the crystal's structure and ground state.", "The gap in r²SCAN is typically 20 to 30% too narrow, by our tests."], "caution": "Some of these results are doubtful; see the notes after them.", "values": {"net_doping_per_cm3": [1e+18, 1e+19, 1e+20, 1e+21], "seebeck_coefficient_microvolt_per_K": {"300 K": [-386, -197, -61, null], "600 K": [-477, -282, -114, null], "900 K": [-532, -336, -155, null]}, "seebeck_coefficient_with_scattering_by_density_of_states_microvolt_per_K": {"300 K": [-336, -154, -36, null], "600 K": [-425, -232, -74, null], "900 K": [-477, -282, -106, null]}, "seebeck_coefficient_by_axis_microvolt_per_K": {"a": {"300 K": [-386, -197, -62, null], "600 K": [-478, -283, -115, null], "900 K": [-534, -337, -157, null]}, "b": {"300 K": [-386, -197, -62, null], "600 K": [-478, -283, -114, null], "900 K": [-533, -336, -156, null]}, "c": {"300 K": [-385, -196, -59, null], "600 K": [-474, -279, -109, null], "900 K": [-526, -330, -149, null]}}, "conductivity_over_relaxation_time_1e18_per_ohm_m_s": {"300 K": [0.068, 0.68, 6.3, null], "600 K": [0.065, 0.65, 6.1, null], "900 K": [0.062, 0.62, 5.9, null]}, "conductivity_over_relaxation_time_by_axis_1e18_per_ohm_m_s": {"a": {"300 K": [0.11, 1.1, 9.9, null], "600 K": [0.1, 1.0, 9.6, null], "900 K": [0.098, 0.98, 9.4, null]}, "b": {"300 K": [0.056, 0.55, 5.2, null], "600 K": [0.054, 0.53, 5.1, null], "900 K": [0.051, 0.51, 4.9, null]}, "c": {"300 K": [0.043, 0.42, 3.8, null], "600 K": [0.04, 0.4, 3.7, null], "900 K": [0.038, 0.37, 3.5, null]}}, "fermi_level_above_the_conduction_band_bottom_eV": {"300 K": [-0.05, 0.02, 0.17, null], "600 K": [-0.16, -0.03, 0.16, null], "900 K": [-0.29, -0.1, 0.13, null]}, "conductivity_mass_in_electron_masses": {"300 K": [0.41, 0.42, 0.45, null], "600 K": [0.43, 0.43, 0.46, null], "900 K": [0.45, 0.45, 0.48, null]}, "seebeck_mass_in_electron_masses": {"300 K": [0.43, 0.43, 0.45, null], "600 K": [0.44, 0.44, 0.45, null], "900 K": [0.45, 0.45, 0.46, null]}, "highest_power_factor_over_relaxation_time_1e10_W_per_m_K2_s": {"300 K": 2.9, "600 K": 8.0, "900 K": 14}, "doping_at_that_power_factor_per_cm3": {"300 K": 2e+19, "600 K": 7e+19, "900 K": 1e+20}, "seebeck_coefficient_at_that_power_factor_microvolt_per_K": {"300 K": -134, "600 K": -135, "900 K": -135}, "gap_of_these_bands_eV": 2.42}, "structure": {"origin_choice": 2, "cell": {"a": 6.758, "b": 10.691, "c": 13.222}, "sites": [["La", "16f", 0.125, 0.4369, 0.125], ["W", "8a", 0.125, 0.125, 0.125], ["N", "32h", 0.0324, 0.2631, 0.4477]], "relaxed_in": "r²SCAN", "starting_structure": "a guess, made by putting other elements into another crystal's structure, and relaxing or resizing it with learned potentials"}, "ground_state": {"method": "r²SCAN", "program": "dft", "energy_above_hull_meV_per_atom": 0, "magnetic_order": "none"}, "notes_on_the_results": {"notes": ["The bands are r²SCAN's, corrected by a fit to HSE06's own levels at 38 k-points. Near the edges the fit misses a point that is left out of it by about 6 meV, on average.", "The bands have a gap of 2.42 eV, against a gap of 1.86 eV in r²SCAN with spin–orbit coupling. HSE06 places f bands only roughly, so these results would be unreliable if the narrow f bands of La lay near a band edge, which this calculation doesn't tell.", "Within 0.3 eV of their bottom, the conduction bands have minima at Γ (one valley).", "A null Seebeck coefficient at one doping is where the Fermi level would lie over 0.5 eV beyond the gap, which wasn't calculated."]}, "run_times": {"this_property": ["r²SCAN+SOC single point with band energies, 6 runs (14 atoms, 45 k-points): from 12 s (bands at 8 k-points) to 70 s (bands at 67 k-points) on 16 vCPUs (Intel Xeon), summing to 3.7 min.", "Gaussian-process model of a hybrid's correction to the bands, 3 runs: 1 s each on 4 vCPUs, summing to 3 s.", "HSE06+SOC single point with band energies, 2 runs (14 atoms, 3×3×3 k-mesh, light settings): 2.9 min (bands at 12 k-points) and 4.2 min (bands at 18 k-points) on 16 vCPUs (Intel Xeon).", "BoltzTraP2, band interpolation and Boltzmann transport (14 atoms, 10 bands, 153 irreducible k-points): 4 s on 4 vCPUs (AMD EPYC).", "BoltzTraP2, band interpolation and search for valleys (14 atoms, 10 bands, 153 irreducible k-points): 2 s on 4 vCPUs (AMD EPYC).", "Together these used 2.9 vCPU-hours."]}}